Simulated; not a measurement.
{"formula": "Au2GeTe2", "space_group": "P2_1/c", "property": "band gap under pressure", "method": {"name": "r²SCAN+rVV10, from cells of slightly less and more volume with the shape and atoms relaxed, at 0 K", "program": "dft", "known_error": "In our tests of r²SCAN on nine mostly stiff crystals without moments, the gap's dE/d ln V was on average 1.0 eV from the measured one and its dE/dP 7 meV per GPa, though a soft crystal's error per GPa can be many times that."}, "notes": ["The slopes leave out spin–orbit coupling, which can change them.", "The remaining notes are on the crystal's structure and ground state.", "Without spin–orbit coupling, a narrow gap in r²SCAN+rVV10 of a compound of Sb, Te, Hg or Tl can be too wide as well as too narrow."], "caution": "The crystal's structure or ground state is in some doubt; see the notes after the results.", "structure": {"cell": {"a": 9.604, "b": 7.667, "c": 7.869, "beta": 98.36}, "sites": [["Au", "4e", -0.0275, 0.0919, 0.1615], ["Au", "4e", 0.2734, 0.0594, 0.4774], ["Ge", "4e", 0.2162, 0.7533, 0.06], ["Te", "4e", 0.1732, 0.178, 0.7506], ["Te", "4e", 0.4116, 0.7998, 0.3423]], "relaxed_in": "r²SCAN+rVV10", "starting_structure": "a calculated one from the Alexandria database"}, "values": {"gap_slope_with_pressure_meV_per_GPa": null, "gap_slope_with_log_volume_eV": null, "least_direct_gap_slope_with_log_volume_eV": null, "hydrostatic_bulk_modulus_GPa": null}, "ground_state": {"method": "r²SCAN+rVV10", "program": "dft", "energy_above_hull_meV_per_atom": 109, "band_gap_eV": 0.42, "band_gap_with_spin_orbit_eV": 0.39, "magnetic_order": "none"}, "notes_on_the_results": {"notes": ["Under pressure the cell's shape doesn't follow smoothly, so the numbers that follow may be far off, and don't count as results. With 2% less and more volume (steps of 0.02 in ln V), and the shape and atoms relaxed, the pressure changes by +0.37 and −0.54 GPa, which is a bulk modulus of 22.7 GPa. Each 1% of volume changes a by 0.77%, b by 0.08% and c by 0.03%, and the angles too. The r²SCAN+rVV10 gap changes by −50 meV when squeezed and by +45 meV when stretched, so dE/d ln V is 2.37 eV and dE/dP is −104.4 meV per GPa. The least direct gap changes by +98 meV when squeezed and by +55 meV when stretched. Those make no single slope. The squeezed side alone gives a dE/d ln V of −4.92 eV and the stretched side 2.77, and neither counts as a result.", "The remaining notes are on the crystal's structure and ground state.", "The crystal's relaxation moved far from the starting structure.", "The ground state's band edges weren't searched for again with spin–orbit coupling, so its gap with that may be too wide."]}, "run_times": {"this_property": ["r²SCAN+rVV10 relaxation in a fixed cell, 9 runs (20 atoms, 72 k-points): from 58 s (5 steps) to 3.6 min (8 steps) on 16 vCPUs (Intel Xeon), summing to 17 min.", "r²SCAN+rVV10 single point with band energies, 3 runs (20 atoms, 40 k-points): from 28 s (bands at 43 k-points) to 58 s (bands at 46 k-points) on 16 vCPUs (Intel Xeon), summing to 2.0 min.", "Together these used 5.0 vCPU-hours."]}}